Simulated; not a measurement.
{"formula": "MnGa2Se4", "space_group": "I-4", "property": "lattice thermal conductivity", "of": {"temperature_K": 600}, "method": {"name": "the phonons' Boltzmann equation with three-phonon, four-phonon and isotope scattering but none by spins, and wave-like tunnelling between branches, on forces from r²SCAN", "program": "The DFT code, phono3py 4.13 and FourPhonon 1.3, with our own scripts for the force constants", "known_error": "In our test of r²SCAN near 300 K on 44 crystals that are bonded in three dimensions, it lay typically 13% above single crystals' measured values and 50% above polycrystals', and one in ten was off by a factor of 2. None of those was a metal or a magnet, or held hydrogen."}, "notes": ["The conductivity is a mean over directions, for the perfect lattice as it is at 0 K, whether or not that survives to this temperature.", "The force constants were fitted to the forces in 100 randomly displaced supercells, with Born charges found by perturbation theory with PBEsol+U, on the crystal as relaxed in that, with a U of 3.9 eV on Mn.", "The strongest bonds set the cubic forces' share, which says little of a loosely held atom.", "The carriers' medians are weighted by the heat that each mode carries, and that of the free path needn't be the product of the other two. These medians follow whichever modes still carry the heat, so more scattering can raise them.", "Branches are counted from the lowest at each wavevector.", "The phonons' mesh has 1,694 wavevectors, and a listed mode's share of the heat is that of all its equivalent wavevectors together. The modes nearest Γ also stand for the longer waves that the mesh misses, so their shares, and those of the lowest frequencies, depend on the mesh. The four-phonon rates are sampled at random, so the lifetime and share of a mode that is scattered mostly that way can be far off.", "Tunnelling between branches is in the conductivity, and is left out of the shares of the heat and of the medians.", "The grains' walls are taken to scatter every phonon. The values by axis within one grain have the bulk crystal's tunnelling.", "An element's sites are numbered in the order in which the structure lists them.", "The heat capacity and the diffusivity too are the vibrations' alone.", "Wavevectors q are in the reciprocal axes of the conventional cell.", "The remaining notes are on the crystal's structure and ground state.", "r²SCAN can choose the wrong magnetic order, or give one to a crystal that really has none."], "caution": "The crystal's structure or ground state is in some doubt; see the notes after the results.", "values": {"conductivity_W_per_m_K": 3.0, "conductivity_by_axis_W_per_m_K": {"a": 2.7, "b": 2.7, "c": 3.7}, "isotopically_pure_conductivity_W_per_m_K": 3.1, "conductivity_in_100_nm_grains_W_per_m_K": 2.0, "conductivity_by_axis_within_one_100_nm_grain_W_per_m_K": {"a": 1.7, "b": 1.7, "c": 2.5}, "frequency_below_which_heat_is_carried_in_100_nm_grains_cm-1": {"50%": 44, "90%": 87}, "percent_of_heat_by_the_lowest_three_branches_in_100_nm_grains": 82, "lattice_thermal_diffusivity_mm2_per_s": 1.9, "isochoric_heat_capacity_MJ_per_m3_K": 1.62, "heat_carriers": {"median_free_path_nm": 42, "median_speed_km_per_s": 2.0, "median_lifetime_ps": 19, "percent_of_heat_capacity_that_carries_half_the_heat": 1.1}, "frequency_below_which_heat_is_carried_cm-1": {"50%": 36, "90%": 74}, "percent_of_heat_by_frequency_cm-1": {"0 to 20": 22, "20 to 30": 17, "30 to 40": 19, "40 to 50": 16, "50 to 60": 11, "60 to 70": 4, "70 to 80": 3, "80 to 90": 3, "90 to 100": 2, "over 100": 3}, "percent_of_heat_by_branch": {"1": 35, "2": 29, "3": 25, "4": 2, "5": 2, "6": 2, "7 to 21": 6}, "modes_that_carry_the_most_heat": [{"branch": 3, "at": "q = (1/11, 0, 0)", "equivalent_wavevectors": 4, "frequency_cm-1": 18, "speed_km_per_s": 3.3, "lifetime_ps": 74, "percent_of_heat": 3.1}, {"branch": 3, "at": "q = (1/11, 0, 1/7)", "equivalent_wavevectors": 8, "frequency_cm-1": 27, "speed_km_per_s": 3.8, "lifetime_ps": 33, "percent_of_heat": 2.8}, {"branch": 1, "at": "q = (1/11, 0, 0)", "equivalent_wavevectors": 4, "frequency_cm-1": 11, "speed_km_per_s": 2.2, "lifetime_ps": 140, "percent_of_heat": 2.7}, {"branch": 1, "at": "q = (1/11, 0, 1/7)", "equivalent_wavevectors": 8, "frequency_cm-1": 11, "speed_km_per_s": 1.7, "lifetime_ps": 140, "percent_of_heat": 2.4}, {"branch": 2, "at": "q = (1/11, 0, 0)", "equivalent_wavevectors": 4, "frequency_cm-1": 13, "speed_km_per_s": 2.4, "lifetime_ps": 100, "percent_of_heat": 2.2}, {"branch": 2, "at": "q = (1/11, 0, 1/7)", "equivalent_wavevectors": 8, "frequency_cm-1": 17, "speed_km_per_s": 2.5, "lifetime_ps": 57, "percent_of_heat": 2.1}, {"branch": 3, "at": "q = (0, 0, 1/7)", "equivalent_wavevectors": 2, "frequency_cm-1": 15, "speed_km_per_s": 3.5, "lifetime_ps": 110, "percent_of_heat": 1.9}, {"branch": 1, "at": "q = (1/11, 1/11, 1/7)", "equivalent_wavevectors": 8, "frequency_cm-1": 16, "speed_km_per_s": 2.0, "lifetime_ps": 76, "percent_of_heat": 1.6}], "heat_capacity_weighted_anharmonic_linewidth_percent_of_frequency": 2.1, "cubic_forces_at_classical_thermal_displacements_percent_of_harmonic": 26, "four_phonon_percent_of_heat_carrying_phonons_scattering": 15, "tunnelling_percent_of_conductivity": 3}, "structure": {"cell": {"a": 5.699, "c": 10.851}, "sites": [["Mn", "2a", 0, 0, 0], ["Ga", "2b", 0, 0, 0.5], ["Ga", "2c", 0, 0.5, 0.25], ["Se", "8g", 0.2345, 0.2468, 0.6335]], "relaxed_in": "r²SCAN", "starting_structure": "a measured one from the Crystallography Open Database"}, "ground_state": {"method": "r²SCAN", "program": "dft", "energy_above_hull_meV_per_atom": 0, "magnetic_order": "antiferromagnetic"}, "notes_on_the_results": {"notes": ["The forces are those of the antiferromagnetic state that was calculated, at 0 K. Its spins then have less symmetry than the crystal, so the fit averages the force constants over their domains, and misses the harmonic forces by 0.9%. Heat that the spins carry is left out, and so is their scattering of phonons. That scattering would lower the lattice's part, above all where the spins are disordered. In our test at 300 K, MnF₂, MnO and MnTe, and NiO and Fe₂O₃ with a U, came out at 0.7 to 1.4 times their measured conductivities, but Cr₂O₃ at 3.4 times.", "The conductivity would be 19% higher without four-phonon scattering, and 1% lower in the relaxation-time approximation.", "Our own correction for the longest sound waves, which phono3py's mesh samples poorly, gives 10% of the conductivity.", "Tunnelling isn't calculated again for the mean values without four-phonon scattering, with one isotope of each element and in grains, but is held at 0.10 W/(m K).", "By the fitted force constants, the lowest optical mode at Γ is 76 cm⁻¹, moving the atoms mostly perpendicular to c, with 69% of its kinetic energy on Se, 19% on Mn and 12% on Ga; and the lowest mode of the waves that double the cell, at q = (1/2, 0, 1/2), is 43 cm⁻¹, with 58% of its kinetic energy on Se, 31% on Ga (17% on Ga2 and 13% on Ga1) and 12% on Mn.", "A separate calculation of its harmonic spectrum, by frozen waves, found no imaginary mode at its own wavevectors.", "The remaining notes are on the crystal's structure and ground state.", "Without a U, the gap in r²SCAN of a compound with moments on an open d shell can be several times too narrow."]}, "run_times": {"this_property": ["Drawing of randomly displaced supercells: 2 s on 4 vCPUs (AMD EPYC).", "r²SCAN single point, 104 runs (spin-polarised): from 20 s (42 atoms, 6 k-points) to 2.0 min (70 atoms, 12 k-points) on 16 vCPUs (AMD EPYC), summing to 85 min.", "PBEsol+U single point (14 atoms, 32 k-points, spin-polarised): 38 s on 4 vCPUs (AMD EPYC).", "PBEsol+U single point (14 atoms, 126 k-points, spin-polarised): 30 s on 16 vCPUs (AMD EPYC).", "PBEsol+U relaxation (14 atoms, 32 k-points, spin-polarised, 6 steps): 22 s on 16 vCPUs (AMD EPYC).", "PBEsol+U single point with band energies, 2 runs (14 atoms, 126 k-points, spin-polarised): 39 s (bands at 30 k-points) and 50 s (bands at 115 k-points) on 16 vCPUs (AMD EPYC).", "PBEsol+U DFPT permittivity and Born charges with their ground state (14 atoms, 60 k-points, 480-point k-mesh for the field's response in a reduced basis, spin-polarised): 12 min on 32 vCPUs (Intel Xeon).", "phono3py and FourPhonon, phonon Boltzmann transport with three-phonon scattering and randomly sampled four-phonon processes, after a fit of force constants to given forces (7 atoms, 1,694 three-phonon q-points): 6.1 min on 16 vCPUs (Intel Xeon).", "Together these used 32 vCPU-hours."]}}